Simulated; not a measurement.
{"title": "On α-AlF₃(01-12) at its sixfold site, one Al atom takes 3 dmae in exchange for the surface's halide", "sort": "ligand exchange", "process": "A model of a step in thermal atomic layer etching. Materials and reagents are varied systematically, so this pair needn't be a known or workable etch.", "surface": "α-AlF₃(01-12) at its sixfold site. The reacting atom is one of the top Al atoms, chosen for its bonds to F. It starts with 6 F as neighbours, of which 1 F is terminal.", "notation": "Each energy is that of its equation's right side less the left, so it's negative where energy is released. What isn't in square brackets is a gas. dmae is 2-dimethylaminoethoxide.", "series": [{"series": "On fluorides and fluorinated surfaces, a metal atom takes 3 dmae in exchange for the surface's halide", "what_changes": "the surface", "here": "α-AlF₃(01-12) at its sixfold site"}, {"series": "On surfaces of AlF₃, a metal atom takes 3 dmae in exchange for the surface's halide", "what_changes": "the face or the site", "here": "α-AlF₃(01-12) at its sixfold site"}, {"series": "On α-AlF₃(01-12) at its sixfold site, one Al atom takes 3 of an anionic ligand in exchange for the surface's halide", "what_changes": "the ligand", "here": "dmae"}, {"series": "On α-AlF₃(01-12) at its sixfold site, one Al atom takes one dmae after another", "what_changes": "their number", "here": 3}, {"series": "On fluorides and fluorinated surfaces, a metal atom takes as many dmae as its valence", "what_changes": "the surface", "here": "α-AlF₃(01-12) at its sixfold site"}], "method": {"slab": "The slab was cut from the crystal, at r²SCAN+rVV10's lattice, as a stoichiometric and nonpolar one whose ending the learned potential PET-MAD chose. Both its sides were relaxed in r²SCAN+rVV10 before its lowest atoms were held. For this record DFT relaxed all but the 56 held atoms of the slab's 192 (Al₄₈F₁₄₄), in a periodic cell of 13.87 by 13.87 Å at 88° (1.92 nm²) that is 30 Å high.", "dft": "Plane-wave PAW DFT in our DFT code, with a cutoff of 570 eV (around which the plane waves fade out), the Γ point alone, Gaussian smearing of 0.02 eV and a dipole correction. Each gas is one molecule in a box, at the same cutoff. Structures were converged on r²SCAN+rVV10's own forces, to 0.03 eV/Å unless a doubt says otherwise, by our optimiser, in which a learned potential only chooses the next point. Each energy is then a single point with a search for lower electronic states, magnetic ones included. The values in HSE06-D3(BJ), rev-vdW-DF2, RPBE and ωB97M-V are such single points on r²SCAN+rVV10's structures, and not those methods' own minima or saddles. RPBE has no dispersion term, so can put a state that dispersion binds, as it does a large adsorbed molecule, far too high.", "search": "Each changed surface was searched with the potential PET-MAD-S 1.6, learned from r²SCAN without spin, with D3(BJ) added, in 480 to 672 relaxations from random starts, short hot dynamics, ligands placed anew and hops of anions. Only forms in which every ligand is whole and bonded to the reacting atom, and no other metal atom has moved by over 1.6 Å, were counted. Those counts include a deeper search, from new starts and with more moves of anions, for the surface with 2 dmae on its Al atom and 2 F fewer, the surface with 3 dmae on its Al atom and 3 F fewer and the surface without its Al atom and 3 F. For the surface without its Al atom and 3 F, with its other metal atoms free to change sites, DFT also relaxed a form that was found from another start. The vacancy was also searched without the limit on moves. More starts were then made from these states' forms and their relatives' (with other ligands, or more or fewer, on this slab or a like one), and most were first relaxed and ranked with a second learned potential. Such a start led DFT to the given form of [the surface with 2 dmae on its Al atom and 2 F fewer] and [the surface without its Al atom and 3 F, with its other metal atoms free to change sites]. This record's counts and times leave out that ranking, and the starts that weren't kept. Molecules' shapes and spins were searched with the learned potential OrbMol-v2. DFT relaxed the lowest one or few of each, and its own lowest is given. A lower form may exist.", "crystal": "The bulk crystal is AlF₃ in the space group R-3c, relaxed in r²SCAN+rVV10, with a 5×5×5 mesh of k-points."}, "known_errors": ["This sort missed our check against the temperatures at which chlorosilanes and TiCl₄ begin to etch fluoride powders, which tests only an order. Over 17 cases, the energy of an atom's whole removal from one flat face in r²SCAN+rVV10 put 28 of 38 like pairs (74%) in the measured order, where the mark was 75% and chance gives 50%. Those cases rest on seven slabs, and no other ligand or sort of surface was tested.", "A search with twice the effort and another seed led DFT to a form of one of the changed surfaces over 0.1 eV lower in 11 of 46 repeated cases (by up to 1.33 eV). Those repeats were made without any deeper search. On halides, slabs with 1.5 to 2.1 times the atoms changed 12 cases' energies by 0.076 eV on average (2.1% of their mean size), and by at most 0.22. VASP, on the same structures and where it found the same total moments, changed 26 cases' energies by 0.035 eV on average (1.3% of their mean size), and by at most 0.18. A finer k-mesh changed 24 cases' energies by 0.007 eV on average (0.2% of their mean size), and by at most 0.08.", "With two or more ligands on the atom, one search alone can miss a far lower form. ", "Molecules and crystals passed our check of the changes between like cases, against measured or tabulated enthalpies, which include the vibrations that these energies lack. r²SCAN+rVV10's mean errors, with their shares of the enthalpies' mean size, were 0.17 eV (5%) for 19 sublimations of halides, 0.10 eV (9%) for 13 gaseous dimers and adducts, 0.31 eV (33%) for 9 gas reactions that each exchange two to four F for Cl (half of it from InF₃ alone) and 0.33 eV (35%) for 4 reactions that form gaseous acetylacetonates. In the first two groups its values mostly lie above the enthalpies. On r²SCAN+rVV10's structures the four shares were 4, 8, 50 and 52% in HSE06-D3(BJ); 11, 10, 39 and 46% in rev-vdW-DF2; 43, 42, 41 and 53% in RPBE; 4, 5, 35 and 24% in ωB97M-V.", "Energies are electronic ones, extrapolated to no smearing, with no zero-point, thermal or entropy terms and no spin–orbit coupling. They hold for this slab and coverage, and the slab's size wasn't varied for this case.", "These are differences between minima. No barrier was calculated, nor any decomposition of the ligands, and each gas is the one written molecule, though some would condense or form larger ones."], "values": [{"quantity": "energy to take up the last ligand from its acid", "definition": "[the surface with 2 dmae on its Al atom and 2 F fewer] + Hdmae → [the surface with 3 dmae on its Al atom and 3 F fewer] + HF", "eV": {"r²SCAN+rVV10": 0.56, "HSE06-D3(BJ)": 0.55, "rev-vdW-DF2": 0.64, "RPBE": 1.71, "ωB97M-V": 0.47}, "agreement": "The 4 methods with dispersion agree on the sign, and span 0.17 eV, or 30% of r²SCAN+rVV10's value. RPBE, without dispersion, has the same sign as r²SCAN+rVV10."}, {"quantity": "energy for the atom to leave with its ligands", "definition": "[the surface with 3 dmae on its Al atom and 3 F fewer] → [the surface without its Al atom and 3 F] + Al(dmae)₃", "eV": {"r²SCAN+rVV10": 6.53, "HSE06-D3(BJ)": 5.86, "rev-vdW-DF2": 5.34, "RPBE": 1.23, "ωB97M-V": 6.49}, "agreement": "The 4 methods with dispersion agree on the sign, and span 1.19 eV, or 18% of r²SCAN+rVV10's value. RPBE, without dispersion, has the same sign as r²SCAN+rVV10."}, {"quantity": "energy for the atom to leave as its plain halide", "definition": "[the starting surface] → [the surface without its Al atom and 3 F] + AlF₃", "eV": {"r²SCAN+rVV10": 5.76, "HSE06-D3(BJ)": 5.3, "rev-vdW-DF2": 4.82, "RPBE": 3.32, "ωB97M-V": 5.52}, "agreement": "The 4 methods with dispersion agree on the sign, and span 0.94 eV, or 16% of r²SCAN+rVV10's value. RPBE, without dispersion, has the same sign as r²SCAN+rVV10."}, {"quantity": "energy of the whole removal from this site", "definition": "[the starting surface] + 3 Hdmae → [the surface without its Al atom and 3 F] + Al(dmae)₃ + 3 HF", "eV": {"r²SCAN+rVV10": 5.53, "HSE06-D3(BJ)": 5.1, "rev-vdW-DF2": 4.73, "RPBE": 4.27, "ωB97M-V": 5.22}, "agreement": "The 4 methods with dispersion agree on the sign, and span 0.80 eV, or 14% of r²SCAN+rVV10's value. RPBE, without dispersion, has the same sign as r²SCAN+rVV10."}, {"quantity": "energy of the vacancy's healing", "definition": "[the surface without its Al atom and 3 F] → [the surface without its Al atom and 3 F, with its other metal atoms free to change sites]", "eV": {"r²SCAN+rVV10": -0.78, "HSE06-D3(BJ)": -0.61, "rev-vdW-DF2": -0.77, "RPBE": -0.86, "ωB97M-V": -0.8}, "agreement": "The 4 methods with dispersion agree on the sign, and span 0.19 eV, or 24% of r²SCAN+rVV10's value. RPBE, without dispersion, has the same sign as r²SCAN+rVV10."}, {"quantity": "energy of the whole removal from the bulk crystal", "definition": "[one Al atom's share of the bulk crystal] + 3 Hdmae → Al(dmae)₃ + 3 HF", "eV": {"r²SCAN+rVV10": 3.2, "HSE06-D3(BJ)": 2.94, "rev-vdW-DF2": 2.74, "RPBE": 2.77, "ωB97M-V": 2.95}, "agreement": "The 4 methods with dispersion agree on the sign, and span 0.46 eV, or 14% of r²SCAN+rVV10's value. RPBE, without dispersion, has the same sign as r²SCAN+rVV10."}], "notes": ["With 2 dmae, 1 of the surface's own F has gone to a new site, and that state's energy includes this, on which the methods can differ much.", "In the search for the surface with 3 dmae on its Al atom and 3 F fewer, the learned potential met a form 0.60 eV below its own lowest, in which a ligand was no longer bonded to the reacting atom, and which DFT didn't calculate (DFT met a form 0.17 eV lower in which a ligand was no longer bonded to the reacting atom). That form was passed over, so the state may be metastable.", "With 3 dmae, 1 of the surface's own F has gone to a new site, and that state's energy includes this, on which the methods can differ much.", "The energies of leaving and removal are to the vacancy at the atom's own site. Adding the energy of healing gives them once its neighbours have moved."], "states": {"about": "All of these are r²SCAN+rVV10's, unless a key names another method. An atom's number is its place in the cell, and a bonded neighbour is any atom within about 1.3 times the sum of the covalent radii. A slab's gap and edges are those of the whole thin slab at its k-points, surface states and underside included, so they aren't the material's own. Where a molecule has no bound empty level, its LUMO is a state of its box. The dipole is the whole cell's, and is positive where its positive end is on top. Numbers differ from state to state. Positions are those of the reacting atom, its ligands and their bonded neighbours, or of the atoms around a vacancy, with the vacuum along +z.", "each": [{"state": "the starting surface", "formula": "Al₄₈F₁₄₄", "bonded_neighbours_Å": {"Al18": "F178 1.66, F65 1.84, F117 1.84, F105 1.85, F104 1.86, F61 1.90"}, "bonds_that_tie_it_to_the_surface_Å": {"Al18": [1.84, 1.84, 1.85, 1.86, 1.9]}, "bader_charges_e": {"Al18": 2.66}, "gap_eV": {"r²SCAN+rVV10": 6.76, "HSE06-D3(BJ)": 8.2}, "band_edges_from_the_vacuum_eV": {"r²SCAN+rVV10": {"highest_filled": -10.18, "lowest_empty": -3.42}, "HSE06-D3(BJ)": {"highest_filled": -11.37, "lowest_empty": -3.17}}, "dipole_e_Å": 0.0, "positions_Å": "Al18 10.82 0.39 14.92; F61 11.07 0.01 13.07; F65 12.62 0.09 15.10; F104 11.20 2.14 14.41; F105 9.06 0.62 14.42; F117 10.52 -1.41 15.13; F178 10.53 0.81 16.50"}, {"state": "the surface with 2 dmae on its Al atom and 2 F fewer", "formula": "Al₄₈C₈H₂₀N₂O₂F₁₄₂", "other_starts_relaxed_by_dft_lie_higher_by_eV": [0.31, 0.41, 0.43, 0.54, 0.77], "bonded_neighbours_Å": {"Al18": "F103 1.78, F104 1.81, F61 1.86, F116 1.87, O207 1.87, O191 2.03"}, "bonds_that_tie_it_to_the_surface_Å": {"Al18": [1.78, 1.81, 1.86, 1.87]}, "ligands'_bonds_to_metal_atoms_Å": ["dmae: O191–Al17 1.96, O191–Al18 2.03, N194–Al36 2.07", "dmae: O207–Al18 1.87, O207–Al47 1.96, N210–Al47 2.12"], "rise_from_its_starting_place_Å": -0.27, "bader_charges_e": {"Al18": 2.64, "O191": -1.4, "N194": -1.16, "O207": -1.4, "N210": -1.18, "sum over the ligands": -1.55}, "gap_eV": {"r²SCAN+rVV10": 5.87, "HSE06-D3(BJ)": 7.02}, "dipole_e_Å": 2.27}, {"state": "the surface with 3 dmae on its Al atom and 3 F fewer", "formula": "Al₄₈C₁₂H₃₀N₃O₃F₁₄₁", "other_starts_relaxed_by_dft_lie_higher_by_eV": [0.01, 0.27], "bonded_neighbours_Å": {"Al18": "F102 1.80, F103 1.81, F61 1.84, O206 1.90, O222 1.90, O190 2.27"}, "bonds_that_tie_it_to_the_surface_Å": {"Al18": [1.8, 1.81, 1.84]}, "ligands'_bonds_to_metal_atoms_Å": ["dmae: O190–Al17 1.88, O190–Al18 2.27, N193–Al36 2.06", "dmae: O206–Al18 1.90, O206–Al47 1.93, N209–Al47 2.14", "dmae: O222–Al18 1.90, O222–Al29 1.83"], "rise_from_its_starting_place_Å": -0.21, "bader_charges_e": {"Al18": 2.63, "O190": -1.39, "N193": -1.16, "O206": -1.4, "N209": -1.18, "O222": -1.42, "N225": -1.03, "sum over the ligands": -2.39}, "gap_eV": {"r²SCAN+rVV10": 3.93, "HSE06-D3(BJ)": 4.86}, "band_edges_from_the_vacuum_eV": {"r²SCAN+rVV10": {"highest_filled": -5.17, "lowest_empty": -1.24}, "HSE06-D3(BJ)": {"highest_filled": -5.85, "lowest_empty": -0.99}}, "dipole_e_Å": 2.48, "positions_Å": "Al17 7.57 0.40 14.59; Al18 10.66 0.30 14.70; Al29 10.60 -3.07 14.56; Al36 7.48 3.81 14.87; Al47 14.25 0.51 14.95; F61 11.24 -0.20 13.03; F102 11.03 2.02 14.34; F103 9.15 0.52 13.74; O190 8.82 0.73 15.96; C191 8.70 1.43 17.18; C192 7.41 2.23 17.43; N193 7.30 3.66 16.92; C194 8.33 4.49 17.60; C195 5.97 4.14 17.38; H196 8.72 0.71 18.01; H197 9.57 2.09 17.30; H198 6.54 1.68 17.07; H199 7.31 2.32 18.52; H200 9.33 4.19 17.30; H201 8.18 5.54 17.33; H202 8.22 4.39 18.68; H203 5.19 3.45 17.03; H204 5.94 4.14 18.48; H205 5.78 5.15 17.02; O206 12.41 0.26 15.45; C207 12.24 0.19 16.88; C208 13.24 1.07 17.55; N209 14.59 0.76 17.04; C210 15.44 1.90 17.50; C211 15.13 -0.46 17.68; H212 12.34 -0.85 17.20; H213 11.25 0.56 17.16; H214 13.20 0.95 18.64; H215 13.02 2.11 17.31; H216 15.47 1.87 18.59; H217 15.01 2.84 17.19; H218 16.45 1.78 17.13; H219 15.16 -0.32 18.77; H220 14.52 -1.33 17.44; H221 16.15 -0.62 17.33; O222 10.36 -1.45 15.38; C223 9.89 -1.74 16.74; C224 10.69 -2.91 17.27; N225 10.29 -3.31 18.60; C226 8.97 -3.93 18.65; C227 11.29 -4.20 19.19; H228 8.82 -1.93 16.72; H229 10.07 -0.88 17.38; H230 11.75 -2.66 17.29; H231 10.61 -3.80 16.57; H232 8.94 -4.89 18.11; H233 8.21 -3.28 18.23; H234 8.72 -4.12 19.70; H235 11.37 -5.16 18.65; H236 12.27 -3.71 19.17; H237 11.02 -4.40 20.23"}, {"state": "Hdmae", "formula": "C₄H₁₁NO", "bonded_neighbours_Å": {"H1": "O2 0.97"}, "bader_charges_e": {"H1": 0.57, "O2": -1.14, "N5": -1.05}}, {"state": "HF", "formula": "HF", "bonded_neighbours_Å": {"H1": "F2 0.92"}, "bader_charges_e": {"H1": 0.72, "F2": -0.72}}, {"state": "the surface without its Al atom and 3 F", "formula": "Al₄₇F₁₄₁", "other_starts_relaxed_by_dft_lie_higher_by_eV": [0.15, 0.2, 0.44], "bonded_neighbours_Å": {"F102": "Al17 1.64", "F60": "Al3 1.68", "F101": "Al16 1.64", "F114": "Al28 1.64", "F64": "Al46 1.64", "Al28": "F114 1.64, F96 1.77, F78 1.77, F134 1.78, F180 1.89", "Al16": "F101 1.64, F174 1.75, F99 1.76, F98 1.80, F100 1.91", "Al35": "F90 1.72, F100 1.73, F103 1.73, F145 1.81, F176 1.81"}, "gap_eV": {"r²SCAN+rVV10": 6.41, "HSE06-D3(BJ)": 7.8}, "dipole_e_Å": 0.45, "positions_Å": "Al16 10.98 3.91 14.67; Al28 10.68 -3.07 14.68; Al35 7.49 3.81 14.68; F60 11.13 -0.07 12.99; F64 13.54 -0.17 16.00; F101 11.34 2.49 15.40; F102 8.86 0.47 15.27; F114 10.93 -2.30 16.10"}, {"state": "Al(dmae)₃", "formula": "AlC₁₂H₃₀N₃O₃", "other_starts_relaxed_by_dft_lie_higher_by_eV": [0.07], "bonded_neighbours_Å": {"Al1": "O2 1.74, O34 1.77, O18 1.77, N21 2.10, N37 2.12"}, "bader_charges_e": {"Al1": 2.56, "O2": -1.41, "N5": -1.04, "O18": -1.38, "N21": -1.16, "O34": -1.37, "N37": -1.16}, "homo_lumo_gap_eV": {"r²SCAN+rVV10": 4.89, "HSE06-D3(BJ)": 5.31}, "positions_Å": "Al1 9.04 9.18 12.34; O2 8.98 8.00 11.05; C3 7.96 7.63 10.19; C4 8.42 7.59 8.74; N5 8.62 8.91 8.14; C6 7.36 9.54 7.80; C7 9.48 8.84 6.97; H8 7.61 6.61 10.42; H9 7.07 8.28 10.29; H10 9.38 7.07 8.72; H11 7.70 7.00 8.13; H12 6.72 9.62 8.68; H13 7.54 10.55 7.42; H14 6.81 8.98 7.03; H15 10.44 8.42 7.25; H16 9.04 8.21 6.17; H17 9.64 9.84 6.57; O18 7.66 10.30 12.38; C19 7.73 11.45 11.60; C20 8.91 11.35 10.62; N21 10.04 10.73 11.35; C22 11.07 10.26 10.41; C23 10.63 11.67 12.31; H24 7.83 12.35 12.23; H25 6.80 11.58 11.01; H26 9.19 12.33 10.21; H27 8.67 10.67 9.80; H28 11.83 9.73 10.98; H29 10.60 9.58 9.70; H30 11.53 11.10 9.88; H31 11.44 11.18 12.84; H32 11.00 12.56 11.79; H33 9.88 11.98 13.04; O34 10.46 8.98 13.37; C35 10.45 8.01 14.37; C36 9.20 7.14 14.22; N37 8.08 8.03 13.85; C38 6.92 7.27 13.39; C39 7.69 8.90 14.97; H40 11.33 7.36 14.30; H41 10.48 8.47 15.37; H42 8.96 6.58 15.14; H43 9.33 6.44 13.40; H44 6.48 6.68 14.21; H45 7.22 6.60 12.59; H46 6.17 7.96 13.01; H47 6.88 9.55 14.64; H48 7.37 8.29 15.83; H49 8.53 9.52 15.27"}, {"state": "AlF₃", "formula": "AlF₃", "bonded_neighbours_Å": {"Al1": "F4 1.63, F3 1.63, F2 1.63"}, "bader_charges_e": {"Al1": 2.6, "F4": -0.87}}, {"state": "the surface without its Al atom and 3 F, with its other metal atoms free to change sites", "formula": "Al₄₇F₁₄₁", "other_starts_relaxed_by_dft_lie_higher_by_eV": [0.31, 0.48, 0.61, 0.78, 0.84], "bonded_neighbours_Å": {"F64": "Al46 1.63", "Al46": "F64 1.63, F144 1.77, F167 1.80, F103 1.81, F60 1.89", "F103": "Al16 1.78, Al46 1.81", "F60": "Al3 1.78, Al46 1.89", "F115": "Al28 1.64", "Al47": "F173 1.66, F157 1.76, F78 1.77, F164 1.79, F169 1.84", "Al17": "F149 1.77, F105 1.78, F104 1.82, F143 1.90, F136 1.93, F150 1.97", "Al34": "F177 1.63, F175 1.81, F162 1.82, F180 1.83, F149 1.84"}, "gap_eV": {"r²SCAN+rVV10": 6.68, "HSE06-D3(BJ)": 8.1}, "dipole_e_Å": 0.27}]}, "run_times": ["r²SCAN+rVV10 relaxation in our DFT code, with the learned potential PET-MAD choosing the steps, 21 runs (188 to 237 atoms): 61 to 1,070 s each on 16 vCPUs (AMD EPYC, AMD EPYC 9755, Intel Xeon).", "r²SCAN+rVV10 single point in our DFT code, with a search for lower electronic states, 21 runs (188 to 237 atoms): 74 to 736 s each on 16 vCPUs (AMD EPYC, AMD EPYC 9755, Intel Xeon, Intel Xeon 6975P-C).", "search for low forms with the learned potential PET-MAD and D3(BJ), 9 runs (188 to 237 atoms): 2,963 to 14,803 s each on 16 vCPUs (AMD EPYC, Intel Xeon).", "search for low forms with the learned potential PET-MAD and D3(BJ) (192 atoms): 3,108 s on 32 vCPUs (Intel Xeon).", "rev-vdW-DF2 single point in our DFT code, with a search for lower electronic states, 5 runs (188 to 237 atoms): 55 to 210 s each on 16 vCPUs (AMD EPYC, AMD EPYC 9755).", "RPBE single point in our DFT code, with a search for lower electronic states, 5 runs (188 to 237 atoms): 40 to 156 s each on 16 vCPUs (AMD EPYC, AMD EPYC 9755).", "HSE06-D3(BJ) single point in our DFT code, with a search for lower electronic states (192 atoms): 16 s on one H200.", "ωB97M-V single point in our DFT code, with a search for lower electronic states (192 atoms): 45 s on one H200.", "HSE06-D3(BJ) single point in our DFT code, with a search for lower electronic states, 4 runs (188 to 237 atoms): 20 to 25 s each on one H100.", "ωB97M-V single point in our DFT code, with a search for lower electronic states, 4 runs (188 to 237 atoms): 45 to 57 s each on one H100.", "search for a molecule's low forms with the learned potential OrbMol-v2, 4 runs (2 to 49 atoms): 16 to 427 s each on 8 vCPUs (AMD EPYC).", "r²SCAN+rVV10 relaxation of a molecule in our DFT code, with the learned potential OrbMol-v2 choosing the steps, 5 runs (2 to 49 atoms): 12 to 100 s each on 16 vCPUs (AMD EPYC, Intel Xeon).", "r²SCAN+rVV10 single point of a molecule in our DFT code, with a search for lower electronic states, 3 runs (2 to 17 atoms): 29 to 51 s each on 8 vCPUs (AMD EPYC).", "rev-vdW-DF2 single point of a molecule in our DFT code, with a search for lower electronic states, 3 runs (2 to 17 atoms): 18 to 31 s each on 8 vCPUs (AMD EPYC).", "RPBE single point of a molecule in our DFT code, with a search for lower electronic states, 3 runs (2 to 17 atoms): 9 to 18 s each on 8 vCPUs (AMD EPYC).", "HSE06-D3(BJ) single point of a molecule in our DFT code, with a search for lower electronic states (17 atoms): 17 s on one H200.", "ωB97M-V single point of a molecule in our DFT code, with a search for lower electronic states (17 atoms): 19 s on one H200.", "HSE06-D3(BJ) single point of a molecule in our DFT code, with a search for lower electronic states, 2 runs (2 to 4 atoms): 19 to 20 s each on 8 vCPUs (AMD EPYC).", "ωB97M-V single point of a molecule in our DFT code, with a search for lower electronic states, 2 runs (2 to 4 atoms): 63 to 66 s each on 8 vCPUs (AMD EPYC).", "r²SCAN+rVV10 single point of a molecule in our DFT code, with a search for lower electronic states, 2 runs (49 atoms): 51 to 64 s each on 16 vCPUs (AMD EPYC).", "rev-vdW-DF2 single point of a molecule in our DFT code, with a search for lower electronic states (49 atoms): 60 s on 16 vCPUs (Intel Xeon).", "RPBE single point of a molecule in our DFT code, with a search for lower electronic states (49 atoms): 27 s on 16 vCPUs (AMD EPYC 9R45).", "HSE06-D3(BJ) single point of a molecule in our DFT code, with a search for lower electronic states (49 atoms): 129 s on 16 vCPUs (AMD EPYC).", "ωB97M-V single point of a molecule in our DFT code, with a search for lower electronic states (49 atoms): 201 s on 16 vCPUs (AMD EPYC).", "r²SCAN+rVV10 single point of the bulk crystal in our DFT code, with a search for lower electronic states (8 atoms): 4 s on 16 vCPUs (AMD EPYC).", "rev-vdW-DF2 single point of the bulk crystal in our DFT code, with a search for lower electronic states (8 atoms): 4 s on 16 vCPUs (AMD EPYC).", "RPBE single point of the bulk crystal in our DFT code, with a search for lower electronic states (8 atoms): 3 s on 16 vCPUs (AMD EPYC).", "HSE06-D3(BJ) single point of the bulk crystal in our DFT code, with a search for lower electronic states (8 atoms): 42 s on 16 vCPUs (AMD EPYC).", "ωB97M-V single point of the bulk crystal in our DFT code, with a search for lower electronic states (8 atoms): 23 s on one H200."]}